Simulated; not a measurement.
{"formula": "BiInSe3", "space_group": "R3m", "property": "one free layer's structure and bands, and the energy to peel it off the crystal", "method": {"name": "r²SCAN+rVV10, with HSE06 for the gap that is marked so", "program": "dft", "known_error": "In our tests its exfoliation energies lay within the wide scatter of measurements for three crystals and 35% under the one measurement for a fourth, the gaps of 11 monolayers were on average a fifth narrower than tunnelling spectra give on a substrate (which itself narrows them), and the ionisation energies of three dichalcogenides were within 0.15 eV of the usual values on a substrate, so that with the narrow gaps their affinities came out 0.4 to 0.6 eV too large, while wide-gap BN's ionisation energy was 1.5 eV too small. Those tests were all without HSE06."}, "notes": ["A layer's two faces differ, and the crystal's layers all point one way, so the free layer's energy includes that of the field across it, which the crystal lacks.", "The layer is polar, so its ionisation energies and affinities are for its lower face and then its upper one, by the heights in its structure.", "The layer's other figures leave out spin–orbit coupling.", "The shortest contact between the crystal's layers is Se–Se.", "The layer was relaxed with about 14 Å of vacuum between its images, keeping its symmetry, and wasn't tested for distortions or unstable vibrations. Its cell is converged to about 0.3% by its stress, with any steps made between relaxations in fixed cells.", "The space group and the ground state are the bulk crystal's, as are the sizes of the errors in the later notes, though their warnings about the method hold for the layer too.", "The remaining notes are on the crystal's structure and ground state.", "The ground state's two gaps alone don't show whether spin–orbit coupling has inverted the bands.", "Without spin–orbit coupling, the gap in r²SCAN+rVV10 of a compound of Pb, Bi or Po can be far wider than the real one, as it is in PbTe and Bi₂Te₃.", "With spin–orbit coupling a gap in r²SCAN+rVV10 is usually too narrow, unless the bands are inverted, so it needn't be nearer the real one than the gap without."], "caution": "Some of these results are doubtful; see the notes after them.", "values": {"exfoliation_energy_meV_per_Å2": 18.4, "exfoliation_energy_meV_per_atom": 52, "layer_band_gap_eV": 1.49, "layer_gap_is_direct": false, "layer_least_direct_gap_eV": 1.88, "layer_valence_top_at": "a point 0.3 of the way from Γ to K", "layer_conduction_bottom_at": "Γ", "layer_band_gap_hse06_eV": 1.72, "layer_band_gap_with_spin_orbit_eV": 0.97, "layer_ionisation_energy_eV": [6.43, 5.96], "layer_electron_affinity_eV": [4.93, 4.47], "layer_step_in_vacuum_level_eV": 0.47, "layer_magnetic_order": "none", "layer_thickness_between_outermost_nuclei_Å": 6.68, "layer_strain_when_freed_percent": -0.2, "layer_spacing_in_the_crystal_Å": 9.58, "shortest_contact_between_layers_Å": 3.74}, "structure": {"free_layer": {"layer_group_in_its_standard_setting": "p3m1", "cell": {"a": 4.038, "b": 4.038, "gamma": 120.0}, "columns": ["element", "x", "y", "height_Å"], "atoms": [["Bi", 0.0, 0.0, 1.741], ["In", 0.3333, 0.6667, -2.046], ["Se", 0.0, 0.0, -3.339], ["Se", 0.6667, 0.3333, -0.252], ["Se", 0.3333, 0.6667, 3.339]], "relaxed_in": "r²SCAN+rVV10"}, "bulk_crystal": {"cell": {"a": 4.046, "c": 28.747}, "sites": [["Bi", "3a", 0, 0, 0], ["In", "3a", 0, 0, 0.2021], ["Se", "3a", 0, 0, 0.3886], ["Se", "3a", 0, 0, 0.5968], ["Se", "3a", 0, 0, 0.8233]], "relaxed_in": "r²SCAN+rVV10", "starting_structure": "a calculated one from the Materials Project"}}, "ground_state": {"method": "r²SCAN+rVV10", "program": "dft", "energy_above_hull_meV_per_atom": 4, "magnetic_order": "none"}, "notes_on_the_results": {"notes": ["Where the edges lie is less sure than the gap, since other valleys may come close.", "In HSE06, by the DFT code, at the same positions and without spin–orbit coupling or a dipole correction, the layer's gap is 1.72 eV, indirect by 0.40 eV. The crystal's gap in HSE06 is 1.22 eV.", "In the DFT code's r²SCAN+rVV10, with no dipole correction, the layer's gap is 0.97 eV with spin–orbit coupling and 1.49 eV without."]}, "run_times": {"this_property": ["r²SCAN+rVV10 single point, 8 runs (5 atoms): from 5 s (108 k-points) to 20 s (36 k-points, cell with vacuum) on 4 vCPUs, summing to 83 s.", "r²SCAN+rVV10 relaxation in a fixed cell, 3 runs (5 atoms, 36 k-points, cell with vacuum): from 22 s (3 steps) to 25 s (4 steps) on 4 vCPUs (AMD EPYC), summing to 69 s.", "r²SCAN+rVV10 single point with band energies, 4 runs (5 atoms, 36 k-points, cell with vacuum): from 9 s (bands at 15 k-points) to 15 s (bands at 33 k-points) on 4 vCPUs (AMD EPYC), summing to 50 s.", "HSE06 single point with band energies, 3 runs (5 atoms): from 64 s (121 k-points, bands at 7 k-points) to 4.7 min (98 k-points, bands at 8 k-points, cell with vacuum) on 16 vCPUs (AMD EPYC), summing to 8.0 min.", "r²SCAN+rVV10+SOC single point with band energies (5 atoms, 25 k-points, bands at 11 k-points, cell with vacuum): 29 s on 4 vCPUs (AMD EPYC).", "r²SCAN+rVV10+SOC single point with band energies (5 atoms, 25 k-points, with a search for the band edges, cell with vacuum): 61 s on 16 vCPUs (AMD EPYC).", "Together these used 2.7 vCPU-hours."]}}